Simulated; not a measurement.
{"formula": "Zr4In2N", "space_group": "I4_1/amd", "property": "vacancy", "of": {"defect": "Zr vacancy", "site": ["Zr", "8e", 0, 0.25, 0.792], "charge": 0}, "method": {"name": "r²SCAN supercell, relaxed in a fixed cell", "program": "dft", "known_error": "In 25 pure metals the vacancy's energy was 0.3 eV from the measured one on average and up to 1.1 eV off; no alloy or metallic compound was checked, and of magnetic compounds only two oxides, whose O vacancies were 0.3 and 0.9 eV too high."}, "notes": ["It is in a supercell of 70 atoms that repeats every 9.9 Å.", "In the compound the chemical potential of Zr is at most its element's, and wherever it is lower, the vacancy costs less by as much.", "An element's sites are numbered in the order in which the structure lists them."], "structure": {"origin_choice": 2, "cell": {"a": 4.411, "c": 28.132}, "sites": [["Zr", "8e", 0, 0.25, 0.1235], ["Zr", "8e", 0, 0.25, 0.792], ["In", "8e", 0, 0.25, 0.294], ["N", "4a", 0, 0.75, 0.125]], "relaxed_in": "r²SCAN", "starting_structure": "a calculated one, made by putting other elements into a structure from the Materials Project or the Crystallography Open Database and relaxing it with the learned potential PET-OMat"}, "values": {"formation_energy_with_its_atom_put_in_its_element_eV": 1.83, "the_same_with_no_atom_moved_eV": 2.09, "element_as": "ω-Zr (space group P6/mmm, lower in r²SCAN than its usual form)", "change_of_net_moment_muB": 0.0}, "ground_state": {"method": "r²SCAN", "program": "dft", "energy_above_hull_meV_per_atom": 52, "magnetic_order": "none"}, "notes_on_the_results": {"notes": ["Of the sites that DFT relaxed, the cheapest is Zr2.", "Relaxing moves the nearest atom, N, by 0.05 Å outwards.", "A learned potential (PET-OMat) gave DFT its first guesses, and found no other low minimum by pushing the atoms around this vacancy. Also relaxed: Zr1, 0.15 eV higher (its largest move is Zr's 0.20 Å). That comparison is only on the relaxation's coarser k-points."]}, "run_times": {"this_property": ["The learned potential PET-OMat, relaxations of a supercell with a vacancy (69 atoms, 2 defect positions): 39 s on 16 vCPUs (AMD EPYC).", "r²SCAN relaxation in a fixed cell, 3 runs (12 k-points): from 57 s (70 atoms, 4 steps) to 84 s (69 atoms, 6 steps) on 16 vCPUs (AMD EPYC), summing to 3.4 min.", "r²SCAN single point, 5 runs (69 atoms): from 94 s (12 k-points, spin-polarised) to 5.9 min (120 k-points) on 16 vCPUs (AMD EPYC), summing to 15 min.", "r²SCAN single point, 2 runs (14 atoms): 17 s (60 k-points) and 3.0 min (600 k-points) on 4 vCPUs.", "r²SCAN single point, 2 runs (69 atoms, 12 k-points): 35 to 90 s each on 16 vCPUs.", "Together these used 5.8 vCPU-hours.", "Its runs, timed or not, include those on the perfect crystal, but not any shared ones behind its element's energy."]}}